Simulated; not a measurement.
{"formula": "MgSe2", "space_group": "Pa-3", "property": "refractive index and optical absorption", "method": {"name": "r²SCAN by independent particles, moved to HSE06's gap, without excitons, local fields, phonons or spin–orbit coupling", "program": "dft", "known_error": "In our tests on 54 crystals with direct gaps over 1.2 eV, it missed the refractive index measured below the gap by 3% on average, while Abbe numbers were about a quarter too high, and absorption near the edge was often only half the measured."}, "notes": ["The onsets share the error of HSE06's gap. In our tests on 150 semiconductors to which it gave 1 to 4 eV, HSE06 missed the measured gap by 0.3 eV on average, and was up to about 1 eV too narrow in ionic ones.", "The remaining notes are on the crystal's structure and ground state.", "The gap in r²SCAN is typically 20 to 30% too narrow, by our tests."], "structure": {"cell": {"a": 6.473}, "sites": [["Mg", "4a", 0, 0, 0], ["Se", "8c", 0.394, 0.394, 0.394]], "relaxed_in": "r²SCAN", "starting_structure": "a calculated one from the Materials Project"}, "values": {"refractive_index_at_long_wavelengths": 2.5, "electronic_permittivity": 6.25, "refractive_index_at_589_nm": 2.68, "abbe_number": 9.9, "onset_of_direct_absorption_at_1_per_μm_eV": 3.06, "onset_above_band_gap_eV": 0.42, "onset_of_direct_absorption_at_10_per_μm_eV": 3.18, "direct_absorption_at_589_nm_per_μm": 0, "efficiency_of_an_ideal_solar_cell_0.5_μm_thick_by_direct_absorption_percent": 3.4}, "ground_state": {"method": "r²SCAN", "program": "dft", "energy_above_hull_meV_per_atom": 0, "magnetic_order": "none"}, "notes_on_the_results": {"notes": ["Every transition is moved up by 0.69 eV, which makes the least direct gap 2.87 eV, as in HSE06. The band gap in HSE06 is 2.64 eV, and without phonons nothing is absorbed between the two.", "The transition across r²SCAN's least direct gap, at Γ, is forbidden or nearly so: its Kane energy 2|p|²/m is under 0.01 eV. The first transition at that point whose mean Kane energy is 1 eV or more lies 0.62 eV higher.", "Up to 10 eV, the mean ε₂, smoothed, has peaks of 5.8 at 4.0 eV, 8.9 at 5.5 eV, 12 at 6.8 eV and 11 at 7.9 eV.", "Sunlight (AM1.5G) offers 4.6 mA/cm² above the band gap of 2.64 eV, of which a film 500 nm thick on a mirror, with no reflection at its front, absorbs 1.6. With only the radiative loss of a perfect absorber with that gap, a film's efficiency would be 3.4%."]}, "run_times": {"this_property": ["HSE06 single point with band energies (12 atoms, 32 k-points, bands at 2 k-points): 20 s on 16 vCPUs (AMD EPYC).", "r²SCAN single point with independent-particle optics, 2 runs (12 atoms, 54 k-points): 5 s (1 k-point for the optics, 21 empty bands) and 59 s (51 empty bands) on 4 vCPUs (AMD EPYC).", "Together these used 9.6 vCPU-minutes."]}}